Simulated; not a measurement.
{"formula": "Cu5Co19O32", "space_group": "Cm", "property": "magnetic ground state among collinear orders", "method": {"name": "r²SCAN+U (U = 3 eV on Cu and 2.3 eV on Co)", "program": "dft", "known_error": "On oxides and halides with a U in our tests, it told rightly whether a magnet has a net moment or is an antiferromagnet in 158 of 184, missed measured ordered moments by 0.3 μB on average, and gave an order to 10 of 11 that really have none. Its competing phases and elements may have used any of our builds. Put on one zero, their energies agreed within 0.13 meV per atom in nine of ten, but about one magnetic run in fifty ended in another state."}, "notes": ["The moments are spins alone, and a site's is that within a sphere whose radius is about 0.4 of its atom's shortest bond.", "A label such as Cu5 counts that element's sites, in the structure's order.", "In our tests on ten oxides and oxychlorides of divalent Cu, the gap in r²SCAN with a U missed measured ones by 0.4 eV on average, and was from 1.0 too narrow to 0.4 too wide.", "Where Cu is beyond divalent, the gap and the moments can be false: r²SCAN with a U gave both to LaCuO₃, whose films are paramagnetic metals (Wang et al., arXiv:2504.07369, 2025).", "With a U, an order of the d orbitals can distort a crystal far more than it really does."], "caution": "Some of these results are doubtful; see the notes after them.", "values": {"magnetic_order": "antiferromagnetic", "kind_of_order_is_decided_in_this_method": true, "net_moment_μB_per_formula_unit": 0.0, "site_moments_μB": {"Cu5": [0.66, -0.66], "Cu4": [0.66, -0.66], "Cu3": [0.67, -0.67], "Cu2": [0.66, -0.66], "Cu1": [0.67, -0.67], "Co3": [2.45, -2.45], "Co10": [2.45, -2.45], "Co8": [2.45, -2.45], "O7": [0.06, -0.06], "O5": [0.06, -0.06], "O4": [0.03, -0.03], "O1": [0.05, -0.05], "O16": [0.06, -0.06], "O14": [0.03, -0.03], "O11": [0.04, -0.04], "O10": [0.05, -0.05], "O23": [0.05, -0.05], "O3": [0.05, -0.05], "O20": [0.05, -0.05], "O8": [0.06, -0.06], "O24": [0.07, -0.07, 0.04, -0.04], "O12": [0.05, -0.05], "O19": [0.03, -0.03], "O15": [0.04, -0.04], "O21": [0.03, -0.03], "O9": [0.04, -0.04], "O22": [0.03, -0.03], "O2": [0.04, -0.04], "O18": [0.07, -0.07, 0.04, -0.04], "O6": [0.05, -0.05], "O17": [0.06, -0.06, 0.04, -0.04], "O13": [0.05, -0.05]}, "list_of_orders": [{"order": "the ground state's order (spins opposed in all of the Co10–Co8 pairs at 3.50 Å, half of the Co3–Co3 pairs at 5.65 Å, none of the Co10–Co3 pairs at 6.50 Å and all of the Co3–Co8 pairs at 9.61 Å)", "energy_meV_per_magnetic_atom": -3.1}, {"order": "spins opposed in all of the Co10–Co8 pairs at 3.50 Å, half of the Co3–Co3 pairs at 5.65 Å, all of the Co10–Co3 pairs at 6.50 Å and all of the Co3–Co8 pairs at 9.61 Å", "energy_meV_per_magnetic_atom": -2.2}, {"order": "spins opposed in none of the Co10–Co8 pairs at 3.50 Å, all of the Co3–Co3 pairs at 5.65 Å, all of the Co10–Co3 pairs at 6.50 Å and none of the Co3–Co8 pairs at 9.61 Å", "energy_meV_per_magnetic_atom": -2.2}, {"order": "parallel spins on Co3, Co10 and Co8 with Cu5, Cu4, Cu3, Cu2 and Cu1 opposed", "energy_meV_per_magnetic_atom": 0}]}, "structure": {"cell": {"a": 9.672, "b": 5.813, "c": 19.082, "beta": 103.13}, "sites": [["Cu", "2a", 0, 0, 0], ["Cu", "2a", 0.0615, 0, 0.188], ["Cu", "2a", 0.3283, 0, 0.9414], ["Cu", "2a", 0.5099, 0, 0.5022], ["Cu", "2a", 0.5723, 0, 0.6891], ["Co", "2a", 0.0419, 0, 0.5959], ["Co", "2a", 0.1654, 0, 0.4706], ["Co", "2a", 0.2637, 0, 0.7524], ["Co", "2a", 0.2869, 0, 0.3454], ["Co", "2a", 0.4085, 0, 0.2204], ["Co", "2a", 0.5323, 0, 0.0944], ["Co", "2a", 0.6643, 0, 0.9707], ["Co", "2a", 0.7537, 0, 0.2513], ["Co", "2a", 0.7955, 0, 0.8468], ["Co", "2a", 0.8201, 0, 0.4397], ["Co", "2a", 0.9181, 0, 0.7212], ["Co", "4b", 0.037, 0.2499, 0.3454], ["Co", "4b", 0.0455, 0.2495, 0.846], ["Co", "4b", 0.2824, 0.2496, 0.0954], ["Co", "4b", 0.2918, 0.25, 0.5959], ["O", "2a", 0.0918, 0, 0.2927], ["O", "2a", 0.0935, 0, 0.7902], ["O", "2a", 0.2313, 0, 0.1493], ["O", "2a", 0.2332, 0, 0.6481], ["O", "2a", 0.3378, 0, 0.0429], ["O", "2a", 0.3422, 0, 0.5419], ["O", "2a", 0.4823, 0, 0.3982], ["O", "2a", 0.4916, 0, 0.8988], ["O", "2a", 0.5837, 0, 0.2892], ["O", "2a", 0.601, 0, 0.7935], ["O", "2a", 0.7233, 0, 0.1472], ["O", "2a", 0.7414, 0, 0.65], ["O", "2a", 0.8369, 0, 0.0428], ["O", "2a", 0.8504, 0, 0.5438], ["O", "2a", 0.9902, 0, 0.4017], ["O", "2a", 0.9902, 0, 0.8986], ["O", "4b", 0.0988, 0.2876, 0.0329], ["O", "4b", 0.1065, 0.2133, 0.5341], ["O", "4b", 0.2207, 0.2162, 0.406], ["O", "4b", 0.2297, 0.2876, 0.9083], ["O", "4b", 0.3532, 0.2163, 0.2849], ["O", "4b", 0.3623, 0.2847, 0.7856], ["O", "4b", 0.4677, 0.2122, 0.1569], ["O", "4b", 0.4772, 0.287, 0.6578]], "relaxed_in": "r²SCAN+U (U = 3 eV on Cu and 2.3 eV on Co)", "starting_structure": "a guess, made by putting other elements into another crystal's structure, and relaxing or resizing it with learned potentials"}, "ground_state": {"method": "r²SCAN+U", "program": "dft", "energy_above_hull_meV_per_atom": 5}, "notes_on_the_results": {"notes": ["By their coarse meshes of k-points, the list's energies can be several meV off.", "The crystal's relaxation began in space group R3m with 56 atoms in the primitive cell, and didn't keep that symmetry.", "Spins are opposed in half of the Cu1–Cu3 pairs at 3.41 Å and in all of the Co8–Cu2 pairs at 3.46 Å. The spins form (111) layers 1.2 to 3.5 Å apart, two up and two down.", "This is the lowest state found from 75 collinear starts. The list's distances and energies, per magnetic atom, are from rougher runs with fewer k-points, on the structure relaxed from parallel spins. With the two compared states relaxed and with the full k-points, this state lies 4.4 meV per magnetic atom below the state whose large Co spins are parallel. The list leaves out further states, from −1.8 up. The atoms that count as magnetic here are all of the Cu and 16% of the Co.", "The electrons with a U may settle in several states, and this is the lowest that a search found in this cell. The orbitals with a U have less symmetry than the starting structure, and the atoms were free to follow. A run that starts from free atoms' orbitals, with high parallel spins, ends instead in a metal. That lies 234 meV per atom above the lowest state that a search of the orbitals finds, with both on a starting guess that a learned potential had relaxed and DFT hadn't."]}}